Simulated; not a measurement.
{"formula": "TiCu", "space_group": "P4/nmm", "property": "surface energy and work function", "of": {"face": "(1 0 1)", "terminations": ["Ti, with Ti at 0.57 Å beneath it as cut", "Cu, with Cu at 0.77 Å beneath it as cut"]}, "method": {"name": "r²SCAN on a slab", "program": "dft", "known_error": "In our r²SCAN tests, work functions were 0.2 eV too low on average and up to 0.7 (37 faces of 16 crystals), and five elements' mean surface energies within 21% of measurement; compounds' are untested."}, "notes": ["The surface stress is rough: in our test on one face of a metal, it went from 0.8 to 1.9 N/m with the mesh and the thickness.", "The cut breaks 29.2 Ti–Cu (2.62 to 3.15 Å), 19.4 Ti–Ti (2.78 to 3.10 Å) and 9.7 Cu–Cu (2.54 Å) bonds per nm², for the two new faces together.", "The slab's two sides differ, so its energy and stress are their means, and any pair of numbers is in the order of the terminations.", "The slab is bare and stoichiometric. A learned potential (PET-OMat) chose its cut and starting positions, from which r²SCAN relaxed it, with its middle held. A reconstruction may have been missed, and no other thickness was tried."], "caution": "The crystal's structure or ground state is in some doubt; see the notes after the results.", "values": {"mean_surface_energy_J_per_m2": 2.3, "work_function_eV": [3.68, 4.24], "mean_tensile_surface_stress_averaged_over_directions_N_per_m": 2.0, "outer_atoms_move_out_from_slab_middle_A": [{"Ti": -0.12}, {"Cu": -0.18}]}, "structure": {"origin_choice": 2, "cell": {"a": 3.1, "c": 5.868}, "sites": [["Ti", "2c", 0.25, 0.25, 0.1459], ["Cu", "2c", 0.25, 0.25, 0.6092]], "relaxed_in": "r²SCAN", "starting_structure": "a measured one from the Crystallography Open Database", "slab": {"atoms": 24, "thickness_A": 16.4, "surface_cell": {"a": 3.1, "b": 6.64, "gamma": 90.0}}}, "ground_state": {"method": "r²SCAN", "program": "dft", "energy_above_hull_meV_per_atom": 0, "magnetic_order": "none"}, "notes_on_the_results": {"notes": ["Another cut of this face gives 2.36 J/m², as the mean of its two sides.", "The remaining notes are on the crystal's structure and ground state.", "Learned potentials relaxed some other structures of this formula and put them higher, and DFT didn't calculate them, so one may still be lower."]}, "run_times": {"this_property": ["The learned potential PET-OMat, first guess at the structure, which DFT may not use (4 atoms): 8 s on 4 vCPUs (AMD EPYC).", "The learned potential PET-OMat, screening and relaxations of candidate slabs, 3 runs (at most 112 atoms): from 26 s (1 face) to 89 s (14 faces) on 16 vCPUs (AMD EPYC), summing to 2.8 min.", "r²SCAN relaxation in a fixed cell, 5 runs (cell with vacuum): from 24 s (12 atoms, 144 k-points, 4 steps) to 14 min (48 atoms, 36 k-points, 5 steps) on 16 vCPUs, summing to 34 min.", "r²SCAN single point, 6 runs: from 22 s (4 atoms, 3,888 k-points) to 80 s (8 atoms, 2,160 k-points) on 4 vCPUs (AMD EPYC), summing to 5.4 min.", "r²SCAN single point, 4 runs (cell with vacuum): from 30 s (20 atoms, 180 k-points) to 7.5 min (48 atoms, 90 k-points) on 16 vCPUs (AMD EPYC), summing to 14 min.", "Together these used 14 vCPU-hours.", "These runs were for 5 cuts of its faces together."]}}